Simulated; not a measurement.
{"formula": "CaAu2ZnGa2", "space_group": "P-3m1", "property": "optical response and colour of a metal", "method": {"name": "r²SCAN", "program": "dft", "known_error": "In our tests on 21 metals, its reflectance near 633 nm missed the measured one by 4 percentage points in the median, but by 19 to 28 in copper, TiN and AuAl₂, and in an earlier test by 38 in VN."}, "notes": ["The spectrum is that of independent particles, without local fields or spin–orbit coupling. The free electrons' damping isn't calculated, but taken as 0.1 eV. The transitions between bands are smeared by 0.1 eV, and their lifetimes, which would smooth peaks and dips, are left out.", "A reflectance is a flat surface's at normal incidence, and the colour is that of its mirror reflection in daylight. They and ε are means over polarisations. The film is free-standing and has that mean ε, and the sunlight is AM1.5G. The sphere is far smaller than the wavelength, and a value for a range is a mean over photon energy. The dip is the lowest clear local minimum from 390 to 750 nm, and its place is only rough.", "r²SCAN puts the filled d bands of Au too high, so any transitions from them begin too low, in a true metal by some tenths of an eV.", "The lowest plasmon is taken as the first energy at which ε₁ rises through zero with an ε₂ under 2, or under 5 if that zero is sharp. The strongest peak of energy loss can lie far higher. Over 8 eV ε₁ often grazes zero, so the plasmon can be many eV wide, and another zero could have counted. Its energy hasn't been tested against measurement."], "structure": {"cell": {"a": 4.379, "c": 7.021}, "sites": [["Ca", "1a", 0, 0, 0], ["Au", "2d", "1/3", "2/3", 0.3089], ["Zn", "1b", 0, 0, 0.5], ["Ga", "2d", "1/3", "2/3", 0.7155]], "relaxed_in": "r²SCAN", "starting_structure": "a calculated one from the Alexandria database"}, "values": {"unscreened_plasma_energy_of_free_electrons_eV": 6.3, "least_unscreened_plasma_energy_over_polarisations_eV": 3.36, "polarisation_of_plasmon_and_onset": "across c", "lowest_plasmon_eV": 12.64, "interband_onset_eV": null, "reflectance_percent": {"450 nm": 57, "550 nm": 68, "633 nm": 66, "650 nm": 66}, "permittivity_at_633_nm": {"ε1": -2.9, "ε2": 23}, "dip_in_reflectance": {"wavelength_nm": 410, "reflectance_percent": 55}, "interband_ε2": {"0.5 eV": 29, "0.75 eV": 26, "1 eV": 25, "1.25 eV": 20, "1.5 eV": 16, "2 eV": 23, "3 eV": 12, "5 eV": 4.6}, "plasmonic_quality_−ε1/ε2_at_633_nm": 0.12, "colour_CIELAB": {"L*": 85, "a*": -3, "b*": 8, "C*": 9}, "sunlight_absorbed_by_an_opaque_piece_percent": 34, "daylight_through_a_10_nm_film_percent": 21, "width_of_hyperbolic_range_eV": 0.4, "absorption_of_a_small_sphere_in_water_um2_per_um3": {"400 to 700 nm": 15, "700 to 1350 nm": 3.4}, "mean_interband_ε2_from_800_to_2500_nm": 23}, "ground_state": {"method": "r²SCAN", "program": "dft", "energy_above_hull_meV_per_atom": 47, "magnetic_order": "none"}, "notes_on_the_results": {"notes": ["The free electrons' plasma energy is 6.30 eV (7.3 across c and 3.4 along c). The plasmon is given for light polarised across c, where the crystal conducts best. With the transitions between bands, the lowest plasmon lies at 12.64 eV, where that polarisation's ε₁ rises through zero and ε₂, with the free electrons' part, is 1.1.", "Up to 8 eV, the mean ε₂ of the transitions between bands has a local peak of 24 at 2.0 eV. For light polarised across c, the ε₂ of the transitions between bands is already over 1 at 0.3 eV, the lowest energy that is looked at, so no onset is given. A clear window, in which it stays under 1 just above the plasmon, is looked for only where the plasmon lies under 5 eV.", "At 633 nm, by axis, ε is −16 + 19i across c and 22 + 31i along c. Depending on the polarisation, it reflects 71% across c and 56% along c, a contrast of 15 points.", "The absorption of a small sphere of it in water has no strong, clear peak between 0.5 and 5 eV, but rises to 114 μm² per μm³ by 5 eV. The sphere's plasmon needs ε₁ near −3.5 and a small ε₂.", "From 1.07 eV to 1.47 eV the crystal is hyperbolic: ε₁ is negative for one polarisation and positive for another, and in both larger in size than ε₂. The loss matters least at 1.24 eV, where ε is −33 + 29i across c and 13 + 8.1i along c. Its lower end is set by the negative ε₁, and just beyond it ε is −39 + 39i across c. Its upper end is set by the negative ε₁, and just beyond it ε is −22 + 22i across c."]}, "run_times": {"this_property": ["r²SCAN single point with independent-particle optics (6 atoms, 600 k-points, 85 bands, k·p interpolation between the k-points): 73 s on 4 vCPUs (Intel Xeon)."]}}